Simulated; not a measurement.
{"fragment": "BO", "formula": "BO", "face": "MnP-type RhSi(011)", "about": "Part of a survey of atoms and small clusters of C, B, Si and P, some with N or O, which a precursor or co-reactant might leave in the thermal atomic layer deposition of RhSi on itself. The slab was cut from the crystal at rev-vdW-DF2's lattice (a = 5.570, b = 3.107, c = 6.393 Å), and is 7.0 Å thick, with its lowest 50% of atoms held and Si outermost. In rev-vdW-DF2 it had the lowest surface energy of 38 endings of 9 low-index faces that aren't polar, each in its smallest cell, at chemical potentials midway between those of the film's equilibria with its two neighbouring solids. In rev-vdW-DF2's tests of this slab with Cl, CO and an adatom, a finer k-mesh than the energies' moved an energy of adsorption by up to 0.02 eV (1.2%), and more held layers by 0.05 eV (3.8%), where the percentages are of those energies' mean size. The film is taken to be this form of the crystal, though it may grow in another, or be amorphous.", "method": "Plane-wave PAW DFT. rev-vdW-DF2 made the structures and vibrations, from starts that learned potentials proposed, and r²SCAN+rVV10, optB88-vdW and RPBE are single points on those structures. optB88-vdW is close kin to rev-vdW-DF2, so their agreement shows little, and RPBE has no dispersion, so it binds large fragments too weakly. A star marks what is adsorbed. Each fragment is alone in its cell on a clean face, where a film that grows is crowded and rough. Energies are electronic, with no zero-point energy unless they say so. The slab is Rh48Si48, with its lowest 48 atoms held, in a cell of 1.58 nm² by 22.5 Å, with a dipole correction. Its k-mesh is 2×2 shifted for structures and 2×2 shifted for energies, which are extrapolated from a Gaussian smearing of 0.2 eV. Each energy had a search for lower electronic states. rev-vdW-DF2's also tested for a magnet, and the other methods have spin only where it found one. Free molecules and solids were relaxed in rev-vdW-DF2 too, in cells and meshes of their own, and each method has one cutoff for them and the slab. Atoms count as bonded within 1.22 times the sum of their covalent radii plus 0.1 Å, and hollows of different stacking aren't told apart. Wavenumbers are with the slab held still, so by the reduced mass the stretch of a bond to one of its atoms is too low, by up to about half where that atom is much the lighter.", "search": "The learned potential PET-MAD relaxed 40 starts, which were made by docking it at random sites. It then tried 16 changes to the lowest. Another learned potential relaxed 48 more starts. DFT relaxed 4 of the proposed structures.", "known_errors": ["Against 9 binding energies of H, O and small molecules on Ru, Rh and Ir, derived from measurements, the mean absolute error was 0.33 eV (29% of the mean size) in rev-vdW-DF2, 0.49 (43%) in r²SCAN+rVV10, 0.33 (29%) in optB88-vdW and 0.29 (25%) in RPBE. In rev-vdW-DF2, all of them were too strong. RPBE's error is mostly that of NH₃ and two alkanes, which it binds too weakly or not at all. In rev-vdW-DF2, 7 differences between them of over 0.2 eV (0.61 on average) were 25% off, and 100% had the right sign. So rev-vdW-DF2 missed our pass mark (0.2 eV and 25%, with differences under 50% off and 85% right in sign). Trends between faces are barely tested. No measured case had a halogen, a precursor or a large ligand, or was on Mo or a compound.", "No measured case had B, Si, P, a bare cluster or a C–C scission, and the error in an energy of formation grows with each atom.", "A random 75 early fragments were searched again, about three times as hard and from another seed. In rev-vdW-DF2 that found a state over 0.1 eV lower (3% of a mean formation energy) in 6 of them, by at most 0.8 eV. The larger ones among them had had about 50 to 65 starts on PET-MAD, where later ones have 112."], "formation_energy_eV": {"reaction": "BH3(g) + H2O(g) → BO* + 2.5 H2(g)", "rev-vdW-DF2": -2.12, "r²SCAN+rVV10": -2.1, "optB88-vdW": -2.1, "RPBE": -1.6, "range": "0.52 eV, 26% of their mean size (0.02 eV without RPBE)", "signs": "agree"}, "in_rev-vdW-DF2": {"bonded": "B to 2 Rh and 1 Si; O to 1 Si", "bonds_to_the_slab_Å": {"B1–Rh(s)": [2.11, 2.12], "B1–Si(s)": [2.3], "O2–Si(s)": [1.81]}, "own_bonds_Å": {"B1–O2": 1.33}, "bader_charge_e": -0.55, "bader_charges_e": {"B1": 1.04, "O2": -1.59}, "work_function_eV": {"clean": 4.84, "with_it": 4.96}, "d_band_centre_of_the_bonded_atoms_when_clean_eV": -2.06, "largest_move_of_a_slab_atom_Å": 0.27, "poses_and_their_eV_above_it_on_the_structures_mesh": [["B to 2 Rh and 1 Si; O to 1 Si", 0.0], ["B to 2 Rh and 2 Si; O to 1 Si", 0.13], ["B to 2 Rh", 0.29], ["B to 2 Rh and 2 Si; O to 1 Si", 0.35]], "structure_Å": "B1 0.00 0.00 0.82; O2 -1.06 -0.22 1.59; Rh(s) -0.27 1.26 -0.86; Rh(s) 1.67 -0.67 -0.28; Si(s) -2.22 0.04 0.22"}, "run_times": ["a search for a fragment's poses with the learned potential PET-MAD (98 atoms): 162 s on 16 vCPUs (AMD EPYC).", "relaxations with a learned potential, and not DFT (98 atoms): 10 s on one shared H100.", "rev-vdW-DF2 relaxation of a slab, 5 runs (96 to 98 atoms): 34 to 160 s each on 16 vCPUs (AMD EPYC, Intel Xeon).", "rev-vdW-DF2 single point on a slab, with a search for lower electronic states, 3 runs (96 to 98 atoms): 20 to 368 s each on 16 vCPUs (AMD EPYC, Intel Xeon).", "r²SCAN+rVV10 single point on a slab, with a search for lower electronic states, 2 runs (96 to 98 atoms): 98 to 332 s each on 16 vCPUs (AMD EPYC, Intel Xeon).", "optB88-vdW single point on a slab, with a search for lower electronic states, 2 runs (96 to 98 atoms): 34 to 105 s each on 16 vCPUs (AMD EPYC, Intel Xeon).", "RPBE single point on a slab, with a search for lower electronic states, 2 runs (96 to 98 atoms): 19 to 45 s each on 16 vCPUs (AMD EPYC, Intel Xeon).", "rev-vdW-DF2 force constants of an adsorbate by finite differences in the DFT code (98 atoms): 498 s on 16 vCPUs (Intel Xeon)."]}